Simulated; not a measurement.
{"formula": "KTi2SbO6", "space_group": "C2/c", "property": "Mössbauer parameters", "of": {"nucleus": "121Sb"}, "method": {"name": "r²SCAN", "program": "dft", "known_error": "In our tests its isomer shifts missed 16 measured ones by 0.5 mm/s on average, and its quadrupole couplings missed 83 measured ones of various elements, three of them Sb's, by 10% in the median."}, "notes": ["The parameters are for atoms at rest. Velocities are for the γ ray of 37.13 keV. The coupling is eQVzz, for the ground level's tabulated quadrupole moment Q of −543 mb (Stone, IAEA, INDC(NDS)-0833, 2021).", "The isomer shift is against InSb, from the density at the nucleus by a straight line that is fitted to the measured shifts of 16 sites. In our tests that line put InSb itself at +0.47 mm/s, and not at zero. How well it ranks similar crystals hasn't been tested.", "Spin–orbit coupling is left out, which can move the gradients at and beside Sb. In our tests it moved some heavy elements' by next to nothing, and Bi's in Bi₂Se₃ by over half.", "The remaining notes are on the crystal's structure and ground state.", "In a wide-gap oxide of Ti, V, Nb, Ta, Mo or W, the gap in r²SCAN is typically 0 to 15% below the measured edge of absorption, by our tests."], "values": {"sites": {"Sb": {"isomer_shift_mm_per_s": -3.72, "quadrupole_coupling_mm_per_s": 14.92, "Vzz_1e21_V_per_m2": -34.0, "asymmetry": 0.11, "Vzz_axis": "along b"}}}, "structure": {"cell": {"a": 11.335, "b": 9.952, "c": 6.132, "beta": 108.01}, "sites": [["K", "4e", 0, 0.094, 0.25], ["Ti", "8f", 0.2339, 0.4025, 0.2332], ["Sb", "4e", 0, 0.696, 0.25], ["O", "8f", 0.1073, 0.1645, 0.681], ["O", "8f", 0.119, 0.2834, 0.1045], ["O", "8f", 0.2225, 0.4737, 0.5072]], "relaxed_in": "r²SCAN", "starting_structure": "a calculated one from the Alexandria database"}, "ground_state": {"method": "r²SCAN", "program": "dft", "energy_above_hull_meV_per_atom": 76, "magnetic_order": "none"}, "notes_on_the_results": {"notes": ["By Löwdin's projections, Sb's valence shell holds 1.67 s and 1.86 p electrons, of which the p orbital along the axis of Vzz holds 0.83 electrons, and the two across it 0.51 each on average. These counts move charge from anions to cations, so they compare only between sites with like neighbours, and to about 0.03 electron. In our tests such counts followed large changes of a gradient, but not always those of about 10%. In a few test crystals an s electron was worth about −19 mm/s of shift, and a p electron +1."]}, "run_times": {"this_property": ["r²SCAN single point with electric field gradients (20 atoms, 120 k-points): 6 s on 16 vCPUs (AMD EPYC).", "r²SCAN single point (20 atoms, 120 k-points): 7 s on 16 vCPUs (AMD EPYC).", "Together these used 3.5 vCPU-minutes."]}}